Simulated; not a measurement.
{"material": "HfO2 with N on 3.12% of the anion sites and compensating vacancies on 1.56% of the O sites, as a (111) film at 0% biaxial strain", "wanted": "its permittivity, stiffness and piezoelectric constants", "series": ["Fluorite oxides with 2 N on anion sites and 1 anion vacancy, in a cell of 32 formula units, as a (111) film at 0% strain: the host changes", "HfO2 with 2 N on anion sites and 1 anion vacancy, in a cell of 32 formula units, as a (111) film: the strain changes"], "method": "Plane-wave PAW DFT in our DFT code, at 0 K, in a neutral periodic cell of 32 formula units, Hf32O61N2, with a smooth cutoff centred at 570 eV (510 in HSE06). Structures were searched with the learned potential PET-MAD, and relaxed on the forces of r²SCAN+rVV10. Vacancies and guest anions are on the lowest sites that a search of each stress-free phase found. The search for the tetragonal phase leans against forms in which Hf and Zr lose their eighth bond, so such a form can lie lower. The film is a bulk cell with no surfaces, whose plane is held at this strain from the same composition's stress-free polar phase (positive is tensile). It can stretch and shear out of that plane. The other phases are clamped to that plane, each in the lowest of the orientations that fit it best. One that wasn't found may last in an orientation that fits less well. Values in r²SCAN, PBEsol and LDA are each relaxed again in that functional, on its own lattice. Gaps are between the last filled and the first empty level on four k-points that include Γ, after a search for lower electronic states, and HSE06's are on the r²SCAN+rVV10 structures. Optical permittivities and Born charges are by perturbation theory, on k-points that our DFT code refines. The ions' harmonic response, the stiffness and the Berry phases are by finite differences on the k-point (¼, ¼, ¼).", "definitions": "Permittivities are relative and at fixed strain, stiffnesses are at fixed field, and piezoelectric constants are the proper ones. All are those of one domain, with no part from moving walls, hopping defects or a change of phase. Axes 1, 2 and 3 are x, y and z, which lie along or near each cell's a, b and c. In the polar phase a is the long axis, and c points along the polarisation as counted from the fluorite structure. The tetragonal phase has a cell like the fluorite's, and its fourfold axis is that of its largest shift, which is usually a. d33f is along the normal of the film, with the plane across it clamped. A mean is a third of the trace. Stiffnesses are the slopes of the stress in the strained state, and C13 is that of σ3. The effective polar frequency is that at which one vibration with all the Born charges' strength would give the ions' part of the permittivity. The shifts are means along axis 3, for a field or a strain along it, and linearity is tested only there. Coordinations are Hoppe's effective ones.", "known_errors": ["Mean errors of r²SCAN+rVV10 against measurements at room temperature, with marks that were set beforehand: monoclinic and polar fluorites' static permittivity, 17% on 4 values (mark 25%); bulk yttria-stabilised zirconia's static permittivity, 21% on 4 values (mark 20%) and 44% on 1 change with doping, which misses; doped tetragonal and cubic films' static permittivity, 41% on 6 values (mark 25%), which misses; yttria-stabilised zirconia's optical permittivity, 9% on 1 value (mark 10%).", "For HfO2 and its alloys alone, the sizes were off by these amounts: static permittivity −31 to +145% (8 values).", "For ZrO2 and its alloys alone, the sizes were off by these amounts: static permittivity −11 to +27% (6 values); optical permittivity +9% (1 value).", "Laboratories differ by up to about half on these permittivities. Stiffnesses, piezoelectric constants, strained films and uncompensated vacancies weren't checked against measurements.", "Against denser k-meshes, in one or two doped cells, the semilocal permittivities, stiffnesses and e33 moved by 0.2% at most, and the shears' e by under 2%, but the one k-point splits tetragonal HfO2's two equal principal values by up to 6%.", "In 16 polar cells VASP, along our DFT code's patterns of shifts, differed on average by 2.9% in the ions' part of ε33, 3.7% in e33 and 0.6% in C33.", "In 3 doped hafnias, the standard deviation between two or three quasi-random arrangements was 0 to 2% in the monoclinic phase's mean static permittivity, 1 to 5% in the polar one's, 18 to 39% in the tetragonal one's and 7 to 43% in e33.", "In 5 doped zirconias, the standard deviation between two or three quasi-random arrangements was 0 to 1% in the monoclinic phase's mean static permittivity, 1 to 10% in the polar one's, 2 to 7% in the tetragonal one's and 3 to 32% in e33."], "doubts": ["Some of these results are doubtful; see the notes after them."], "phases": {"polar orthorhombic (Pca2₁)": {"mean_static_permittivity": {"r²SCAN+rVV10": 20.9, "r²SCAN": 21.5, "PBEsol": 22.2, "LDA": 21.1}, "static_permittivity_normal_to_the_film": {"r²SCAN+rVV10": 20.8, "r²SCAN": 21.4, "PBEsol": 22.1, "LDA": 21.0}, "static_permittivity_11_22_33": {"r²SCAN+rVV10": [18.9, 22.0, 21.7], "r²SCAN": [19.4, 22.8, 22.4], "PBEsol": [20.1, 23.8, 22.7], "LDA": [19.2, 22.6, 21.4]}, "mean_optical_permittivity": {"r²SCAN+rVV10": 4.8, "r²SCAN": 4.78, "PBEsol": 5.21, "LDA": 5.24}, "e33_C_per_m2": {"r²SCAN+rVV10": -1.13, "r²SCAN": -1.02, "PBEsol": -1.08, "LDA": -1.2}, "e31_C_per_m2": {"r²SCAN+rVV10": -1.4, "r²SCAN": -1.64, "PBEsol": -1.38, "LDA": -1.12}, "e32_C_per_m2": {"r²SCAN+rVV10": -1.3, "r²SCAN": -1.31, "PBEsol": -1.26, "LDA": -1.22}, "e15_C_per_m2": {"r²SCAN+rVV10": -0.19, "r²SCAN": -0.25, "PBEsol": -0.19, "LDA": -0.13}, "e24_C_per_m2": {"r²SCAN+rVV10": 0.6, "r²SCAN": 0.59, "PBEsol": 0.64, "LDA": 0.67}, "d33f_pm_per_V": {"r²SCAN+rVV10": -1.41, "r²SCAN": -1.61, "PBEsol": -1.39, "LDA": -1.1}, "C11_C22_C33_GPa": {"r²SCAN+rVV10": [407, 411, 415], "r²SCAN": [386, 409, 415], "PBEsol": [388, 391, 396], "LDA": [424, 411, 412]}, "C23_C13_C12_GPa": {"r²SCAN+rVV10": [137, 121, 157], "r²SCAN": [135, 113, 147], "PBEsol": [133, 120, 152], "LDA": [143, 136, 170]}, "C44_C55_C66_GPa": {"r²SCAN+rVV10": [93, 93, 130], "r²SCAN": [92, 88, 126], "PBEsol": [86, 87, 123], "LDA": [91, 96, 132]}, "gap_eV": {"r²SCAN+rVV10": 3.8, "r²SCAN": 3.87, "PBEsol": 3.42, "LDA": 3.38, "HSE06": 4.79}, "lattice_constants_A": {"r²SCAN+rVV10": [5.237, 5.02, 5.061], "r²SCAN": [5.253, 5.032, 5.075], "PBEsol": [5.235, 5.019, 5.058], "LDA": [5.189, 4.979, 5.014]}, "what_explains_them_in_r²SCAN+rVV10": {"angles_deg": [90.0, 89.9, 89.9], "volume_per_cation_site_A3": 33.26, "density_g_per_cm3": 10.477, "by_element": {"Hf": {"coordination": 6.7, "bond_A": 2.132, "bader_charge_e": 2.72, "mean_born_charge_e": 5.16, "shift_against_O_pm_per_MV_per_cm": 0.69, "shift_against_O_pm_per_percent_of_strain": -0.91}, "O": {"coordination": 3.4, "bond_A": 2.131, "bader_charge_e": -1.37, "mean_born_charge_e": -2.6}, "N": {"coordination": 3.8, "bond_A": 2.12, "bader_charge_e": -1.74, "mean_born_charge_e": -3.05, "shift_against_O_pm_per_MV_per_cm": 0.32, "shift_against_O_pm_per_percent_of_strain": -0.74}}, "mean_stress_in_the_plane_GPa": 0.5, "anions'_mean_polar_shift_A": 0.273, "vacancies'_and_guest_anions'_sites": [{"what": "N", "bonded_sites": ["Hf", "Hf", "Hf", "Hf"], "nearest_vacancy_A": 4.2}, {"what": "anion vacancy", "bonded_sites": ["Hf", "Hf", "Hf"]}, {"what": "N", "bonded_sites": ["Hf", "Hf", "Hf", "Hf"], "nearest_vacancy_A": 2.5}], "effective_polar_frequency_per_cm": 312, "ions'_part_of_the_permittivity_33": {"linear": 17.0, "between fields of ±1 MV/cm": 17.0}, "with_the_ions_clamped": {"e33_C_per_m2": 0.59, "C33_GPa": 455}, "ions'_part_of_e33_C_per_m2": {"linear": -1.72, "between strains of ±0.5%": -1.72}}}, "tetragonal (P4₂/nmc)": {"orientation": "It has its fourfold axis at about 55° to the film's normal.", "mean_static_permittivity": {"r²SCAN+rVV10": 38.6, "r²SCAN": 37.9, "PBEsol": 37.7, "LDA": 37.1}, "static_permittivity_normal_to_the_film": {"r²SCAN+rVV10": 33.4, "r²SCAN": 34.4, "PBEsol": 33.7, "LDA": 32.4}, "static_permittivity's_principal_values": {"r²SCAN+rVV10": [19.3, 40.2, 56.2], "r²SCAN": [19.8, 40.7, 53.1], "PBEsol": [21.0, 39.4, 52.7], "LDA": [20.4, 38.1, 52.8]}, "mean_optical_permittivity": {"r²SCAN+rVV10": 4.83, "r²SCAN": 4.8, "PBEsol": 5.24, "LDA": 5.28}, "gap_eV": {"r²SCAN+rVV10": 4.44, "r²SCAN": 4.46, "PBEsol": 3.94, "LDA": 3.91, "HSE06": 5.45}, "lattice_constants_A": {"r²SCAN+rVV10": [5.151, 5.087, 5.071], "r²SCAN": [5.171, 5.103, 5.083], "PBEsol": [5.143, 5.091, 5.071], "LDA": [5.089, 5.047, 5.031]}, "share_of_Hf_and_Zr_with_eight_bonds_of_those_that_vacancies_allow": {"r²SCAN+rVV10": 0.61, "r²SCAN": 0.54, "PBEsol": 0.54, "LDA": 0.64}, "what_explains_them_in_r²SCAN+rVV10": {"angles_deg": [89.1, 90.8, 90.1], "volume_per_cation_site_A3": 33.22, "density_g_per_cm3": 10.491, "by_element": {"Hf": {"coordination": 6.6, "bond_A": 2.138, "bader_charge_e": 2.72, "mean_born_charge_e": 5.21, "shift_against_O_pm_per_MV_per_cm": 1.64}, "O": {"coordination": 3.4, "bond_A": 2.139, "bader_charge_e": -1.37, "mean_born_charge_e": -2.63}, "N": {"coordination": 3.9, "bond_A": 2.144, "bader_charge_e": -1.79, "mean_born_charge_e": -3.19, "shift_against_O_pm_per_MV_per_cm": 1.36}}, "mean_stress_in_the_plane_GPa": 1.9, "anions'_mean_tetragonal_shift_along_a_b_c_A": [0.26, 0.02, 0.01], "vacancies'_and_guest_anions'_sites": [{"what": "N", "bonded_sites": ["Hf", "Hf", "Hf", "Hf"], "nearest_vacancy_A": 5.1}, {"what": "anion vacancy", "bonded_sites": ["Hf", "Hf", "Hf", "Hf"]}, {"what": "N", "bonded_sites": ["Hf", "Hf", "Hf", "Hf"], "nearest_vacancy_A": 2.6}], "effective_polar_frequency_per_cm": 216, "ions'_part_of_the_permittivity_33": {"linear": 38.9, "between fields of ±1 MV/cm": 39.2}}}, "monoclinic (P2₁/c)": {"orientation": "It has its long axis (when stress-free) at about 55° to the film's normal, its twofold axis at about 55° to the film's normal and the normal within its acute angle.", "mean_static_permittivity": {"r²SCAN+rVV10": 24.0, "r²SCAN": 25.0, "PBEsol": 24.5, "LDA": 22.5}, "static_permittivity_normal_to_the_film": {"r²SCAN+rVV10": 21.5, "r²SCAN": 22.1, "PBEsol": 22.3, "LDA": 20.9}, "static_permittivity's_principal_values": {"r²SCAN+rVV10": [15.5, 23.0, 33.5], "r²SCAN": [15.9, 23.9, 35.2], "PBEsol": [16.4, 23.8, 33.2], "LDA": [15.8, 22.2, 29.6]}, "mean_optical_permittivity": {"r²SCAN+rVV10": 4.64, "r²SCAN": 4.61, "PBEsol": 5.03, "LDA": 5.06}, "gap_eV": {"r²SCAN+rVV10": 3.85, "r²SCAN": 3.9, "PBEsol": 3.44, "LDA": 3.4, "HSE06": 4.86}, "lattice_constants_A": {"r²SCAN+rVV10": [5.056, 5.161, 5.378], "r²SCAN": [5.066, 5.174, 5.399], "PBEsol": [5.057, 5.16, 5.377], "LDA": [5.018, 5.12, 5.323]}, "what_explains_them_in_r²SCAN+rVV10": {"angles_deg": [85.1, 88.4, 90.4], "volume_per_cation_site_A3": 34.94, "density_g_per_cm3": 9.975, "by_element": {"Hf": {"coordination": 6.2, "bond_A": 2.116, "bader_charge_e": 2.72, "mean_born_charge_e": 5.16, "shift_against_O_pm_per_MV_per_cm": 0.52}, "N": {"coordination": 3.7, "bond_A": 2.132, "bader_charge_e": -1.76, "mean_born_charge_e": -3.09, "shift_against_O_pm_per_MV_per_cm": 0.09}, "O": {"coordination": 3.2, "bond_A": 2.118, "bader_charge_e": -1.37, "mean_born_charge_e": -2.61}}, "mean_stress_in_the_plane_GPa": 3.1, "vacancies'_and_guest_anions'_sites": [{"what": "N", "bonded_sites": ["Hf", "Hf", "Hf", "Hf"], "nearest_vacancy_A": 4.0}, {"what": "N", "bonded_sites": ["Hf", "Hf", "Hf", "Hf"], "nearest_vacancy_A": 2.6}, {"what": "anion vacancy", "bonded_sites": ["Hf", "Hf", "Hf"]}], "effective_polar_frequency_per_cm": 282, "ions'_part_of_the_permittivity_33": {"linear": 13.0, "between fields of ±1 MV/cm": 13.0}}}}, "r²SCAN+rVV10_structure_of_the_polar_phase": {"cell_A": [[10.475, 0.0, -0.004], [0.02, 10.04, -0.004], [0.02, 0.0, 10.121]], "fractional_positions": {"Hf": "0.9849 0.9907 0.0012; 0.9836 0.9906 0.4992; 0.0178 0.7598 0.7508; 0.0169 0.7588 0.2503; 0.9830 0.4912 0.0007; 0.9808 0.4908 0.4991; 0.0117 0.2545 0.7483; 0.0175 0.2567 0.2469; 0.7658 0.9920 0.7505; 0.7664 0.9899 0.2496; 0.7316 0.7582 0.0006; 0.7329 0.7612 0.4998; 0.7656 0.4925 0.7521; 0.7673 0.4913 0.2522; 0.7351 0.2570 0.9993; 0.7319 0.2588 0.5033; 0.4838 0.9932 0.0005; 0.4863 0.9928 0.4995; 0.5281 0.7794 0.7364; 0.5153 0.7573 0.2496; 0.4873 0.4798 0.0162; 0.4826 0.4897 0.5009; 0.5124 0.2671 0.7538; 0.5185 0.2555 0.2556; 0.2677 0.9914 0.7498; 0.2669 0.9909 0.2484; 0.2366 0.7580 0.0015; 0.2351 0.7592 0.5013; 0.2502 0.4833 0.7425; 0.2647 0.4903 0.2508; 0.2386 0.2638 0.9922; 0.2331 0.2543 0.4974", "O": "0.8675 0.8518 0.8749; 0.8876 0.8550 0.6252; 0.8668 0.8553 0.3748; 0.8836 0.8535 0.1252; 0.9319 0.5920 0.8212; 0.8170 0.5915 0.5720; 0.9332 0.5904 0.3205; 0.8156 0.5886 0.0698; 0.8658 0.3551 0.8748; 0.8800 0.3561 0.6258; 0.8663 0.3542 0.3755; 0.8844 0.3551 0.1250; 0.9363 0.0873 0.8215; 0.8189 0.0924 0.5703; 0.9352 0.0881 0.3166; 0.8171 0.0881 0.0688; 0.6221 0.9003 0.8787; 0.6161 0.8941 0.3709; 0.6336 0.8933 0.1249; 0.6667 0.6551 0.8228; 0.5676 0.6571 0.5714; 0.6823 0.6593 0.3188; 0.5649 0.6594 0.0690; 0.6203 0.3982 0.8812; 0.6297 0.3979 0.6298; 0.6176 0.3951 0.3781; 0.6350 0.3906 0.1307; 0.6831 0.1640 0.8180; 0.5621 0.1673 0.5650; 0.6851 0.1587 0.3218; 0.5673 0.1604 0.0712; 0.3730 0.8502 0.8726; 0.3806 0.8572 0.6222; 0.3666 0.8539 0.3737; 0.3839 0.8573 0.1240; 0.3237 0.5948 0.5836; 0.4325 0.5885 0.3226; 0.3223 0.5925 0.0740; 0.3775 0.3523 0.6207; 0.3660 0.3550 0.3751; 0.3840 0.3499 0.1305; 0.4327 0.0930 0.8209; 0.3152 0.0875 0.5681; 0.4337 0.0878 0.3162; 0.3152 0.0907 0.0656; 0.1201 0.8944 0.8755; 0.1342 0.8934 0.6256; 0.1175 0.8936 0.3756; 0.1336 0.8938 0.1256; 0.1927 0.6576 0.8235; 0.0710 0.6547 0.5748; 0.1832 0.6582 0.3234; 0.0687 0.6592 0.0707; 0.1089 0.3920 0.8710; 0.1272 0.3893 0.6196; 0.1156 0.3943 0.3720; 0.1361 0.3955 0.1206; 0.1863 0.1640 0.8136; 0.0657 0.1579 0.5680; 0.1842 0.1593 0.3175; 0.0679 0.1611 0.0660", "N": "0.6335 0.8999 0.6238; 0.3717 0.3874 0.8719"}}, "notes_on_the_results": {"doubts": ["In every method the tetragonal cell has distorted with the cell's own period, and only 54 to 64% of the Hf and Zr that could have eight bonds keep them. That can halve its permittivity.", "In every method the monoclinic cell lies 25 to 27% of the way from the pure phase to the tetragonal phase, so its permittivity can be far from an undistorted one's."]}, "run_times": ["one phase's search with PET-MAD, and its r²SCAN+rVV10 relaxations in our DFT code, 6 runs (95 atoms): 1,053 to 4,534 s each on 8 vCPUs (AMD EPYC).", "one phase's r²SCAN+rVV10 relaxations in our DFT code as a clamped film, with starts and steps from PET-MAD, 3 runs (95 atoms): 192 to 422 s each on 8 vCPUs (AMD EPYC).", "r²SCAN+rVV10 relaxations and responses to fields and strains, for 3 phases, in our DFT code (95 atoms): 4,727 s on 16 vCPUs (AMD EPYC).", "the phases relaxed again in r²SCAN, in our DFT code, with steps from PET-MAD (95 atoms): 217 s on 8 vCPUs (AMD EPYC).", "r²SCAN relaxations and responses to fields and strains, for 3 phases, in our DFT code (95 atoms): 2,483 s on 16 vCPUs (Intel Xeon).", "the phases relaxed again in PBEsol, in our DFT code, with steps from PET-MAD (95 atoms): 140 s on 8 vCPUs (AMD EPYC).", "PBEsol relaxations and responses to fields and strains, for 3 phases, in our DFT code (95 atoms): 1,376 s on 16 vCPUs (AMD EPYC).", "the phases relaxed again in LDA, in our DFT code, with steps from PET-MAD (95 atoms): 167 s on 8 vCPUs (AMD EPYC).", "LDA relaxations and responses to fields and strains, for 3 phases, in our DFT code (95 atoms): 1,586 s on 16 vCPUs (AMD EPYC).", "HSE06 single points in our DFT code, with a search for lower electronic states (95 atoms): 31 s on one H100."]}